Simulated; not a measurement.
{"formula": "MnNiPd6", "space_group": "P4/mmm", "property": "electric field gradients and quadrupole couplings", "method": {"name": "r²SCAN", "program": "our DFT code", "known_error": "In our tests on 74 crystals, none a known magnet or with a U, 83 quadrupole couplings lay typically 10% from the measured ones, but small ones can be far off, and in four salts with nearly degenerate d orbitals Fe's Mössbauer splittings were mostly 1.6 to 3 times too large."}, "notes": ["The gradients are for atoms at rest. Vzz is the tensor's principal value of largest size. A coupling is the size of eQVzz/h, for the isotope's tabulated quadrupole moment Q (Stone, IAEA, INDC(NDS)-0833, 2021). A site's number counts its element's sites in the structure's order.", "The gradient at Ni is less sure than the known error says. In our repeats of gradients over 0.3 × 10²¹ V/m² that passed our other checks, our DFT code's and VASP's sizes differed by over a quarter at 17 of 48 sites of Ni and 12 of 44 of Ir, against 4% of all others.", "The gradients are those of the magnetic state, whose order, uneven filling of the orbitals or slight distortion can give a site a gradient or an asymmetry that the structure's symmetry forbids. Where it makes a site's atoms differ, the largest is given. An NQR line leaves out the hyperfine field of that order, which would split it.", "The remaining notes are on the crystal's structure and ground state.", "r²SCAN can give a metal moments that are too large, or that the real one lacks, and can choose the wrong order."], "caution": "Some of these results are doubtful; see the notes after them.", "structure": {"cell": {"a": 3.865, "c": 7.732}, "sites": [["Mn", "1a", 0, 0, 0], ["Ni", "1b", 0, 0, 0.5], ["Pd", "1c", 0.5, 0.5, 0], ["Pd", "1d", 0.5, 0.5, 0.5], ["Pd", "4i", 0, 0.5, 0.2554]], "relaxed_in": "r²SCAN", "starting_structure": "a calculated one from the Alexandria database"}, "values": {"sites": {"Mn": {"Vzz_1e21_V_per_m2": -0.08, "asymmetry": 0.0, "Vzz_axis": "along c", "isotope": "55Mn", "quadrupole_coupling_size_MHz": 0.676, "highest_NQR_line_MHz": 0.203}, "Ni": {"Vzz_1e21_V_per_m2": 4.8, "asymmetry": 0.0, "isotope": "61Ni", "quadrupole_coupling_size_MHz": 18.8, "highest_NQR_line_MHz": 9.4}, "Pd1": {"Vzz_1e21_V_per_m2": -2.38, "asymmetry": 0.0, "isotope": "105Pd", "quadrupole_coupling_size_MHz": 38.0, "highest_NQR_line_MHz": 11.4}, "Pd2": {"Vzz_1e21_V_per_m2": -0.34, "asymmetry": 0.0, "isotope": "105Pd", "quadrupole_coupling_size_MHz": 5.42, "highest_NQR_line_MHz": 1.63}, "Pd3": {"Vzz_1e21_V_per_m2": -1.51, "asymmetry": 0.13, "isotope": "105Pd", "quadrupole_coupling_size_MHz": 24.1, "highest_NQR_line_MHz": 7.2}}}, "ground_state": {"method": "r²SCAN", "program": "our DFT code", "energy_above_hull_meV_per_atom": 37, "magnetic_order": "ferromagnetic"}, "notes_on_the_results": {"notes": ["By Löwdin's projections, Mn's d orbitals hold 5.43 electrons, and dxy + dx²−y² − (dxz + dyz)/2 − dz² is −0.01, with z along the axis of Vzz. These counts move charge from anions to cations, so they compare only between sites with like neighbours, and to about 0.03 electron. A positive imbalance makes Vzz more positive, but uneven p orbitals, which aren't counted, often outweigh it.", "The gradient at Pd1, Pd2 and Pd3 is what is left of large parts that cancel. In our repeats of gradients over 0.3 × 10²¹ V/m² that passed our other checks, our DFT code's and VASP's sizes differed by over a quarter at 3 of 36 sites of Pd and 12 of 55 of Pt.", "At Ni, Pd1, Pd2 and Pd3, a coarser mesh of k-points may change the gradient by up to a quarter, or by 0.04 × 10²¹ V/m² where it is small."]}, "run_times": {"this_property": ["Our DFT code, r²SCAN single point with electric field gradients, 2 runs (8 atoms, spin-polarised): 51 s (1,620 k-points) and 86 s (3,388 k-points) on 16 vCPUs (AMD EPYC).", "Our DFT code, r²SCAN single point (8 atoms, 784 k-points, spin-polarised): 1.8 min on 4 vCPUs (AMD EPYC).", "Together these used 44 vCPU-minutes."]}}